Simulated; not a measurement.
{"what": "The passage of one W atom through monolayer 1H-TaS₂ with one S vacancy in the upper face.", "series": ["Metals through monolayer 1H-TaS₂ with one S vacancy in the upper face (the metal changes)", "W through openings in monolayer 1H-TaS₂ (the opening changes)", "W through sheets with one chalcogen vacancy in the upper face (the sheet changes)"], "method": "Plane-wave PAW DFT in our DFT code, with a smooth cutoff about 330 eV, Gaussian smearing of 0.1 eV, a dipole correction and a search for lower electronic states at each minimum and top. Structures, and every value that names no other method, are from rev-vdW-DF2 on a shifted 2×2 k-mesh, at its own lattice constant. The values of r²SCAN+rVV10, RPBE are single points at those structures, and not their own minima or saddles. RPBE has no dispersion. In our tests r²SCAN+rVV10 made cells of this sheet magnetic with no guest, which is probably false and makes that method's values noisy. Each value under energies includes the change that rev-vdW-DF2 gave on a shifted 4×4 k-mesh. The periodic cell is neutral, with one guest, and the sheet free-standing, with no substrate, metal film or field. Energies are static, with no zero-point or thermal terms, and with collinear spin and no spin–orbit coupling.", "search": "The learned potential PET-MAD-S 1.6 proposed the structures: it dropped the atom on up to ten spots of each face (or of one, where they're alike) and put it at 16 random places in the sheet, all within 2.5 Å of the defect's middle, and relaxed 14 ways through, of which 3 had their minima relaxed in DFT. The minima and tops given here were then relaxed in rev-vdW-DF2, with every atom free and the cell fixed, the tops by a climbing elastic band. The atom was also dropped into the widest channel, and straight over the potential's best landing, in rev-vdW-DF2 itself. The path is the lowest over all those hops, which may be joined through copies by symmetry. Hops that looked far lower than the highest weren't climbed. No path was tried on which the atom stays behind in place of one of the sheet's, so a lower route may exist. The landings and the path were chosen on the coarser k-mesh. In choosing the deepest minimum, two more within 0.15 eV of the lowest were also compared on the finer one.", "lab_check": "The barriers are unchecked, as we found no measured one for a metal's passage through a known opening. Against related measurements, mostly on supported sheets or bulk crystals, r²SCAN+rVV10 missed two of our marks. Taking a top under the free atom's energy plus 0.3 eV as passable, it gave 4 of 5 reported outcomes (3 of them inferred with DFT's help), but not the only one that was blocked, Au at bilayer silica. For K on graphene it gave a binding 46% (0.46 eV) stronger, and a height just over 7% lower, than those on graphite, against marks of 25% and 7%. It met our marks on 6 bond lengths in graphene's holes (1.2% off on average; 4 are EXAFS fits of N-doped carbon powders) and on adatoms' sites and magnetism (5 of 6 right, but not Co's site).", "known_errors": "The search can miss a lower path or minimum. A second one, with other random starts and twice the effort, moved 5 of 58 random cases' barriers by over 0.1 eV: one down by 0.4 eV (53%), and four up by 8 to 14%. Another learned potential led DFT to a barrier over 0.1 eV lower in 2 of 27 (by 4 to 5%), and to such a deeper minimum in 1 of 28 (by 7% of its binding). Cells about twice as large moved 10 barriers by 0.05 eV on average (1.5% of their mean, but 45% of the smallest), and their binding energies by up to 7%, though the cases that depend most on the k-mesh weren't among them. In 4 cases VASP, on the same structures, differed by up to 0.02 eV in the barrier (at most 8%) and up to 0.13 eV in the binding energy (29% of that one).", "definitions": "A minimum counts if the guest has pulled none of the sheet's atoms from its place and lies within 3.3 Å of the defect's axis, or else only where no other was found. A landing is the lowest such one that an atom dropped from that side relaxed into, which can lie within the sheet, or at which the proposed paths stopped at over 2.1 Å from the middle on that side, if the way from there has the same top. A barrier is the path's top over that landing, so it leaves out the energy to get away again afterwards. The binding energy is the free atom's and the empty sheet's, less that of the deepest minimum that counts, which needn't lie on the path. A height is over the sheet's middle plane, as that lies about the atom. The solid metal is bcc W.", "empty_sheet": {"cell": "Ta16S31", "unstrained_lattice_constant_A": 3.325, "faces_are_alike": false, "widest_straight_channel_radius_to_the_nuclei_A": 1.9, "cell_moment_muB": {"rev-vdW-DF2": 0.0, "r²SCAN+rVV10": 0.07, "RPBE": 0.0}, "work_function_of_the_upper_face_eV": 5.92, "about": "This is the lowest form that was found from starts near the plain cut. One whose atoms have hopped to other sites could be lower.", "largest_move_as_the_opening_relaxed_A": 0.66}, "free_atom_moment_muB": {"rev-vdW-DF2": 6.0, "r²SCAN+rVV10": 6.0, "RPBE": 6.0}, "outcome": "On the way from below the atom meets a trap, out of which it has to climb about 2.0 eV in rev-vdW-DF2, more than the barrier from that side.", "energies": {"barrier_from_above_eV": {"rev-vdW-DF2": 1.92, "r²SCAN+rVV10": 2.0, "RPBE": 2.11}, "barrier_from_below_eV": {"rev-vdW-DF2": 1.51, "r²SCAN+rVV10": 1.72, "RPBE": 1.6}, "binding_energy_eV": {"rev-vdW-DF2": 6.19, "r²SCAN+rVV10": 5.59, "RPBE": 4.99}, "top_over_the_free_atom_eV": {"rev-vdW-DF2": -4.2, "r²SCAN+rVV10": -3.41, "RPBE": -2.94}, "top_over_the_deepest_minimum_eV": {"rev-vdW-DF2": 1.99, "r²SCAN+rVV10": 2.17, "RPBE": 2.05}, "deepest_minimum_over_the_solid_metal_eV": {"rev-vdW-DF2": 2.54}, "top_over_the_solid_metal_eV": {"rev-vdW-DF2": 4.53}, "deepest_minimum_over_an_adatom_on_the_perfect_sheet_eV": {"rev-vdW-DF2": 0.07, "r²SCAN+rVV10": -0.27, "RPBE": 0.05}, "top_over_an_adatom_on_the_perfect_sheet_eV": {"rev-vdW-DF2": 2.06, "r²SCAN+rVV10": 1.9, "RPBE": 2.11}}, "agreement": {"barrier_from_above": "The 3 functionals span 0.19 eV (10% of rev-vdW-DF2's value), and agree on the sign.", "binding_energy": "The 3 functionals span 1.20 eV (19% of rev-vdW-DF2's value), and agree on the sign.", "top_over_the_free_atom": "The 3 functionals span 1.26 eV (30% of rev-vdW-DF2's value), and agree on the sign."}, "rates": {"about": "log₁₀ of the passages a second of an atom at the upper landing, by Arrhenius's law with an assumed, and not calculated, attempt frequency of 10¹³ per second. It leaves out getting away on the far side, and the atom's leaving by easier ways.", "at_100_C": {"rev-vdW-DF2": -12.9, "r²SCAN+rVV10": -14.0, "RPBE": -15.5, "spread_in_decades": 2.6}, "at_400_C": {"rev-vdW-DF2": -1.4, "r²SCAN+rVV10": -2.0, "RPBE": -2.8, "spread_in_decades": 1.4}}, "landing_from_above": {"height_A": 1.85, "nearest_neighbours_A": {"S": [2.43, 2.44], "Ta": [2.57, 2.58, 3.18, 3.41]}, "guest_hirshfeld_moment_muB": 0.0, "guest_bader_charge_e": 0.28, "largest_move_of_a_sheet_atom_A": 0.91, "cell_moment_muB": {"rev-vdW-DF2": 0.0, "r²SCAN+rVV10": 0.07, "RPBE": 0.0}, "work_function_of_the_upper_face_eV": 5.7}, "landing_from_below": {"height_A": -1.99, "nearest_neighbours_A": {"S": [2.31, 2.34, 2.35], "Ta": [2.69, 2.7, 3.13]}, "guest_hirshfeld_moment_muB": 0.0, "guest_bader_charge_e": 0.75, "largest_move_of_a_sheet_atom_A": 0.82, "cell_moment_muB": {"rev-vdW-DF2": 0.0, "r²SCAN+rVV10": 0.07, "RPBE": 0.0}, "work_function_of_the_upper_face_eV": 5.78}, "deepest_minimum": {"height_A": -1.35, "nearest_neighbours_A": {"S": [2.4, 2.48, 2.52, 2.72], "Ta": [2.56, 2.69, 3.12, 3.23]}, "guest_hirshfeld_moment_muB": 0.14, "guest_bader_charge_e": 0.57, "largest_move_of_a_sheet_atom_A": 1.95, "cell_moment_muB": {"rev-vdW-DF2": 0.15, "r²SCAN+rVV10": 3.0, "RPBE": 0.05}, "work_function_of_the_upper_face_eV": 5.85}, "top_of_the_path": {"height_A": -0.9, "nearest_neighbours_A": {"S": [2.35, 2.41, 2.44, 2.47], "Ta": [2.67, 2.73, 2.94, 3.35]}, "guest_hirshfeld_moment_muB": 0.0, "guest_bader_charge_e": 0.88, "sheet_bonds_opened": ["S–Ta from 2.38 to 3.67 Å", "S–Ta from 2.49 to 4.85 Å"], "sheet_bonds_made": ["S–Ta from 3.89 to 2.45 Å", "S–Ta from 4.33 to 2.60 Å"], "largest_move_of_a_sheet_atom_A": 1.82, "cell_moment_muB": {"rev-vdW-DF2": 0.0, "r²SCAN+rVV10": 0.03, "RPBE": 0.0}, "work_function_of_the_upper_face_eV": 5.69, "energy_of_bending_the_sheet_alone_eV": 3.65}, "path": {"about": "From above to below, in rev-vdW-DF2, without the finer mesh. Energies count from the landing from above, and the images' include the smearing's entropy.", "steps": [{"minimum_eV": 0.0, "height_A": 1.85, "nearest_neighbours_A": {"S": [2.43, 2.44], "Ta": [2.57, 2.58, 3.18, 3.41]}}, {"hop": "not climbed, as it looked far lower than the highest"}, {"minimum_eV": -0.01, "height_A": 1.26, "nearest_neighbours_A": {"S": [2.4, 2.48, 2.52, 2.72], "Ta": [2.56, 2.69, 3.08, 3.23]}}, {"hop": "climbed", "top_eV": 1.28, "images_height_A": [1.26, 1.18, 0.95, 0.56, 0.44], "images_eV": [-0.02, 0.6, 1.28, 0.64, 0.42], "images_cell_moment_muB": [0.1, 0.0, 0.0, 0.0, 0.0]}, {"minimum_eV": 0.42, "height_A": 0.44, "nearest_neighbours_A": {"S": [2.35, 2.36, 2.37, 2.43], "Ta": [2.58, 3.08, 3.25, 3.31, 3.49]}}, {"hop": "climbed", "top_eV": 0.81, "images_height_A": [0.44, 0.53, 0.52, 0.69, 0.52, 0.71], "images_eV": [0.42, 0.48, 0.82, 0.63, 0.48, 0.42], "images_cell_moment_muB": [0, 0, 0, 0, 0, 0]}, {"minimum_eV": 0.42, "height_A": 0.71, "nearest_neighbours_A": {"S": [2.27, 2.28, 2.41, 2.42], "Ta": [2.66, 2.92, 3.13, 3.2]}}, {"hop": "climbed", "top_eV": 1.89, "images_height_A": [0.71, 0.14, 0.01, -0.17, -0.37, -0.61], "images_eV": [0.42, 1.04, 1.19, 1.6, 1.9, 1.67], "images_cell_moment_muB": [0, 0, 0, 0, 0, 0]}, {"minimum_eV": 1.66, "height_A": -0.61, "nearest_neighbours_A": {"S": [2.39, 2.39, 2.42, 2.46, 2.52], "Ta": [2.7, 2.75, 2.94, 3.13]}}, {"hop": "climbed", "top_eV": 1.97, "images_height_A": [-0.61, -0.9, -1.33, -1.41, -1.36, -1.35], "images_eV": [1.67, 1.98, 1.21, 0.67, 0.35, -0.03], "images_cell_moment_muB": [0.0, 0.0, 0.0, 0.0, 0.0, 0.1]}, {"minimum_eV": -0.01, "height_A": -1.35, "nearest_neighbours_A": {"S": [2.4, 2.48, 2.52, 2.72], "Ta": [2.56, 2.69, 3.12, 3.23]}}, {"hop": "climbed", "top_eV": 0.47, "images_height_A": [-1.35, -1.5, -1.6, -1.74, -1.99], "images_eV": [-0.03, 0.06, 0.35, 0.48, 0.48], "images_cell_moment_muB": [0.1, 0.0, 0.0, 0.0, 0.0]}, {"minimum_eV": 0.47, "height_A": -1.99, "nearest_neighbours_A": {"S": [2.31, 2.34, 2.35], "Ta": [2.69, 2.7, 3.13]}}], "crosses_this_far_from_the_axis_A": 1.5, "higher_paths_tops_eV": [1.99, 2.51]}, "structures": {"about": "Cartesian positions in Å, from rev-vdW-DF2, of the guest and of 24 of the sheet's atoms about its way.", "cell": [[13.302, 0.0, 0.0], [-6.651, 11.52, 0.0], [0.0, 0.0, 17.0]], "empty": ["Ta -1.92 1.11 -0.05", "S 0.00 0.00 -0.91", "Ta -3.37 3.79 0.00", "S -1.64 2.89 1.57", "S -1.68 2.93 -1.62", "Ta 1.60 -4.81 0.00", "Ta 0.00 -2.22 -0.06", "S 1.67 -2.86 1.57", "S 1.70 -2.92 -1.63", "Ta 1.93 1.11 -0.06", "S 3.31 -0.02 1.57", "S 3.38 -0.01 -1.63", "Ta 0.00 3.83 -0.02", "S 1.64 2.88 1.57", "S 1.68 2.93 -1.63", "Ta 3.33 -1.92 -0.02", "S -4.97 -2.87 1.56", "Ta -4.97 1.02 0.00", "S -3.32 -0.02 1.57", "S -3.37 -0.01 -1.62", "Ta -1.61 -4.81 0.00", "Ta -3.32 -1.92 -0.02", "S -1.67 -2.86 1.57", "S -1.70 -2.92 -1.63"], "landing_from_above": ["W -0.80 -0.45 1.71", "Ta -1.65 0.96 -0.27", "S 0.01 0.01 -1.82", "Ta -3.27 3.81 0.03", "S -1.60 2.73 1.53", "S -1.66 2.99 -1.67", "Ta 1.67 -4.75 0.03", "Ta 0.01 -1.91 -0.26", "S 1.57 -2.76 1.52", "S 1.75 -2.94 -1.67", "Ta 1.51 0.87 -0.02", "S 3.23 -0.01 1.55", "S 3.32 0.04 -1.53", "Ta -0.03 3.79 -0.03", "S 1.61 2.80 1.55", "S 1.70 2.86 -1.53", "Ta 3.27 -1.91 -0.03", "S -4.95 -2.86 1.59", "Ta -4.96 0.96 0.02", "S -3.19 -0.03 1.60", "S -3.39 -0.04 -1.65", "Ta -1.64 -4.78 0.03", "Ta -3.34 -1.92 -0.03", "S -1.62 -2.74 1.60", "S -1.73 -2.91 -1.64"], "landing_from_below": ["W -1.15 -0.69 -1.83", "Ta -2.02 1.03 0.06", "S 0.20 0.11 -0.12", "Ta -3.29 3.80 -0.09", "S -1.62 2.89 1.58", "S -1.58 2.77 -1.64", "Ta 1.64 -4.75 -0.08", "Ta -0.13 -2.28 0.09", "S 1.69 -2.85 1.59", "S 1.60 -2.75 -1.64", "Ta 2.16 1.25 0.41", "S 3.51 -0.13 1.74", "S 3.29 0.05 -1.47", "Ta -0.03 3.86 -0.01", "S 1.64 3.10 1.75", "S 1.69 2.83 -1.47", "Ta 3.32 -1.95 -0.01", "S -5.01 -2.89 1.51", "Ta -5.00 1.00 -0.08", "S -3.42 -0.08 1.59", "S -3.41 -0.08 -1.79", "Ta -1.64 -4.85 -0.07", "Ta -3.41 -1.97 -0.09", "S -1.79 -2.93 1.60", "S -1.79 -2.94 -1.77"], "deepest_minimum": ["W -0.97 -0.12 -1.23", "Ta -2.17 1.13 0.65", "S 0.01 0.08 1.04", "Ta -3.36 3.77 0.00", "S -1.56 3.14 1.74", "S -1.53 2.54 -1.43", "Ta 1.67 -4.83 -0.04", "Ta 0.00 -2.18 0.20", "S 1.83 -2.92 1.60", "S 1.66 -2.88 -1.56", "Ta 1.79 1.02 -0.31", "S 3.30 0.02 1.38", "S 3.33 -0.09 -1.77", "Ta 0.04 3.86 -0.08", "S 1.71 2.85 1.38", "S 1.63 2.91 -1.78", "Ta 3.38 -1.95 -0.10", "S -5.02 -2.94 1.48", "Ta -5.08 1.00 0.02", "S -3.65 -0.18 1.87", "S -3.35 0.04 -1.46", "Ta -1.64 -4.74 -0.13", "Ta -3.34 -1.93 0.02", "S -1.73 -2.95 1.63", "S -1.56 -2.52 -1.70"], "top_of_the_path": ["W -1.21 -0.36 -1.08", "Ta -2.56 1.93 -0.90", "S 0.01 0.02 0.89", "Ta -3.72 4.04 0.70", "S -1.63 2.94 1.04", "S -0.34 1.73 -1.89", "Ta 1.62 -4.81 0.20", "Ta -0.08 -2.31 0.45", "S 1.82 -2.85 1.79", "S 1.58 -2.89 -1.39", "Ta 1.74 1.09 -0.47", "S 3.19 0.09 1.35", "S 3.33 -0.11 -1.77", "Ta 0.16 3.87 -0.42", "S 1.64 2.86 1.24", "S 2.03 3.12 -1.95", "Ta 3.33 -1.93 0.00", "S -5.04 -2.89 1.52", "Ta -5.16 0.87 0.00", "S -3.09 0.21 1.07", "S -3.53 -0.14 -1.89", "Ta -1.66 -4.81 0.05", "Ta -3.43 -1.98 -0.05", "S -1.89 -2.97 1.78", "S -1.58 -2.73 -1.54"]}, "run_times": ["relaxation with rev-vdW-DF2 in our DFT code (3 atoms): 9 s on 8 vCPUs (AMD EPYC).", "starting structures, relaxed by the learned potential PET-MAD-S 1.6 (47 atoms): 53 s on 4 vCPUs (AMD EPYC).", "rev-vdW-DF2 relaxations in our DFT code, with searches for lower electronic states, 33 runs (47 to 48 atoms): 70 to 841 s each on 16 vCPUs (AMD EPYC, Intel Xeon, Intel Xeon 6975P-C).", "a search for resting places and paths, by the learned potential PET-MAD-S 1.6 (48 atoms): 2,164 s on 8 vCPUs (AMD EPYC).", "rev-vdW-DF2 climbing elastic band in our DFT code, with a search for lower electronic states at its top, 11 runs (48 atoms): 269 to 2,278 s each on 16 vCPUs (AMD EPYC, Intel Xeon).", "single points in our DFT code, with searches for lower electronic states, by rev-vdW-DF2, r²SCAN+rVV10, RPBE, 7 runs (1 to 48 atoms): 26 to 3,435 s each on 16 vCPUs (AMD EPYC, Intel Xeon, Intel Xeon 6975P-C).", "single points in our DFT code, with searches for lower electronic states, by rev-vdW-DF2 (47 atoms): 99 s on 16 vCPUs (Intel Xeon).", "rev-vdW-DF2 relaxation of the solid metal in our DFT code (1 atoms): 9 s on 8 vCPUs (AMD EPYC)."]}